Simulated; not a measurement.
{"formula": "Ba4IrGa", "space_group": "C2/c", "property": "Mössbauer parameters", "of": {"nucleus": "193Ir"}, "method": {"name": "r²SCAN", "program": "dft", "known_error": "These runs use the DFT code's usual PAW data, as the ground state did."}, "notes": ["The hyperfine field rests on the calculated magnetic order, leaves out its orbital and dipolar parts, which can be as large, and isn't given as a value. It has hardly been tested at this nucleus, and may be several times off.", "Spin–orbit coupling is left out, which can move the gradients at and beside Ir. In our tests it moved some heavy elements' by next to nothing, and Bi's in Bi₂Se₃ by over half.", "The gradients are those of the magnetic state, whose order, uneven filling of the orbitals or slight distortion can give a site a gradient or an asymmetry that the structure's symmetry forbids."], "caution": "The crystal's structure or ground state is in some doubt; see the notes after the results.", "values": {"sites": {"Ir": {"isomer_shift_mm_per_s": 2.5, "quadrupole_splitting_mm_per_s": -2.16, "Vzz_1e21_V_per_m2": -13.9, "asymmetry": 0.22, "Vzz_axis": "at 60° to its shortest bond (to Ba)", "contact_hyperfine_field_T": null}}}, "structure": {"cell": {"a": 9.206, "b": 14.404, "c": 7.438, "beta": 104.81}, "sites": [["Ba", "8f", 0.1062, 0.1602, 0.0245], ["Ba", "8f", 0.209, 0.4291, 0.4397], ["Ir", "4e", 0, 1.0029, 0.25], ["Ga", "4e", 0, 0.6393, 0.25]], "relaxed_in": "r²SCAN", "starting_structure": "a guess, made by putting other elements into a known structure and scaling its cell"}, "ground_state": {"method": "r²SCAN", "program": "dft", "energy_above_hull_meV_per_atom": 91, "magnetic_order": "ferrimagnetic", "kind_of_order_is_decided_in_this_method": false}, "notes_on_the_results": {"notes": ["The parameters are for atoms at rest. Velocities are for the γ ray of 73 keV. The splitting has the sign of eQVzz, for the ground level's tabulated quadrupole moment Q of +751 mb (Stone, IAEA, INDC(NDS)-0833, 2021).", "At Ir the calculation gives a contact hyperfine field of +11.7 T, counted as positive along the crystal's net spin moment.", "By Löwdin's projections in the DFT code, Ir's d orbitals hold 8.32 electrons, and dxy + dx²−y² − (dxz + dyz)/2 − dz² is +0.01, with z along the axis of Vzz. These counts move charge from anions to cations, so they compare only between sites with like neighbours, and to about 0.03 electron. A positive imbalance makes Vzz more positive, but uneven p orbitals, which aren't counted, often outweigh it.", "The isomer shift is against Ir metal, from the density at the nucleus by a straight line that is fitted to the measured shifts of 7 sites. So few sites make the known error itself unsure, and five of them are complex ions, which we calculated in salts of our own choice.", "The remaining notes are on the crystal's structure and ground state.", "The crystal's relaxation moved far from the starting structure.", "The magnetic order is undecided, since the lowest states are too close to rank with confidence. DFT often gives a metal weak moments that the real one lacks, so this one's may not be real."]}, "run_times": {"this_property": ["r²SCAN single point with electric field gradients (12 atoms, 432 k-points, spin-polarised): 2.3 min on 16 vCPUs (Intel Xeon).", "r²SCAN single point with electric field gradients on a coarser k-mesh as a check (12 atoms, 192 k-points, spin-polarised): 82 s on 16 vCPUs (Intel Xeon).", "r²SCAN single point, 2 runs (12 atoms, 192 k-points, spin-polarised): 1.8 to 1.9 min each on 16 vCPUs (AMD EPYC).", "Together these used 2.0 vCPU-hours."]}}